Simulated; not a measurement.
{"series": "Si3H8* → SiH3SiH2SiH2* + H* on CoSi₂(111)", "what_changes": "the layer that covers the face", "about": "These values are gathered from the members' own records, and the series may have further members that aren't given here. A pair of members is compared in the methods that have both. The methods disagree on it if two put it in opposite orders, each by more than any stated margin, and it's otherwise too close to tell if one is within that margin. Signs are counted likewise. A percentage is null where the mean size is within the margin. Agreement between methods doesn't show that they're right.", "quantities": [{"quantity": "the top above the free molecule, in eV", "methods_and_checks": ["Plane-wave PAW DFT. rev-vdW-DF2 made the structures and vibrations, from starts that learned potentials proposed, and r²SCAN+rVV10, optB88-vdW and RPBE are single points on those structures. optB88-vdW is close kin to rev-vdW-DF2, so their agreement shows little. RPBE has no dispersion, so it binds large fragments too weakly, to the slab and to each other. A star marks what is adsorbed. Energies are electronic, with no zero-point energy unless they say so. PET-MAD ran with D3 dispersion. A covered cell keeps its whole layer, and no barrier to getting through that is counted. Against 15 barriers of small molecules on Ru, Rh, Ir and NiAl, derived from measurements (three are those of functionals that match molecular beams, one of them RPBE), the mean absolute error was 0.41 eV (46% of the mean size) in rev-vdW-DF2, 0.50 (55%) in r²SCAN+rVV10, 0.35 (39%) in optB88-vdW and 0.16 (18%) in RPBE. On average rev-vdW-DF2 put the 7 from the gas 0.56 eV (77%) too low, the 5 splittings on the surface 0.29 eV (31%) too low and the 3 recombinations 0.28 eV (22%) too high. In rev-vdW-DF2, 29 differences between them of over 0.2 eV (0.87 on average) were 58% off, and 86% had the right sign. So rev-vdW-DF2 missed our pass mark (0.2 eV and 25%, with differences under 50% off and 85% right in sign). RPBE met it. Trends between faces are barely tested. No measured case had a halogen, a precursor or a large ligand, or was on Mo or a silicide. That check is of clean faces. Among spectators only two values were checked, water's binding among O on Ru and CO's barrier to burning among O on Rh (with 0.44 of a layer, against the measured 0.5), and the mean absolute error was 0.18 eV (20% of the mean size) in rev-vdW-DF2, 0.33 (37%) in r²SCAN+rVV10, 0.18 (21%) in optB88-vdW and 0.27 (30%) in RPBE. These are too few for a pass."], "members": [{"member": "none", "note": "The saddle's mode hardly changes the reacting Si–H distance, so it's mainly another motion, such as a turn, a slide or an approach to the slab.", "rev-vdW-DF2": -0.2, "r²SCAN+rVV10": -0.28, "optB88-vdW": -0.26, "RPBE": 0.66}, {"member": "iPr-dad*, 1 in the cell, or 0.7 a nm² (iPr-dad is 1,4-diisopropyl-1,4-diazabutadiene, C8H16N2)", "note": "Its own record lists doubts.", "rev-vdW-DF2": -0.16, "r²SCAN+rVV10": -0.24, "optB88-vdW": -0.21, "RPBE": 0.93}, {"member": "iPr-amd*, 2 in the cell, or 1.3 a nm² (iPr-amd is N,N'-diisopropylacetamidinate, C8H17N2)", "note": "Its own record lists doubts.", "rev-vdW-DF2": 0.17, "r²SCAN+rVV10": -0.02, "optB88-vdW": 0.13, "RPBE": 1.85}, {"member": "PF3*, 2 in the cell, or 1.8 a nm²", "note": "Its own record lists doubts.", "rev-vdW-DF2": -0.08, "r²SCAN+rVV10": -0.18, "optB88-vdW": -0.12, "RPBE": 1.01}, {"member": "Me-amd*, 4 in the cell, or 2.7 a nm² (Me-amd is N,N'-dimethylacetamidinate, C4H9N2)", "note": "Its own record lists doubts. ", "rev-vdW-DF2": 0.23, "r²SCAN+rVV10": 0.14, "optB88-vdW": 0.17, "RPBE": 2.12}, {"member": "(EtCp)*, 5 in the cell, or 3.4 a nm² (EtCp is ethylcyclopentadienyl, C7H9)", "note": "Its own record lists doubts. ", "rev-vdW-DF2": 1.47, "r²SCAN+rVV10": 1.23, "optB88-vdW": 1.4, "RPBE": 2.78}, {"member": "acac*, 5 in the cell, or 3.4 a nm² (acac is acetylacetonate, C5H7O2)", "note": "Its own record lists doubts. ", "r²SCAN+rVV10": 0.87, "optB88-vdW": 0.97, "RPBE": 2.74}, {"member": "CO*, 4 in the cell, or 3.6 a nm²", "note": "Its own record lists doubts.", "rev-vdW-DF2": 0.1, "r²SCAN+rVV10": 0.03, "optB88-vdW": 0.05, "RPBE": 1.27}, {"member": "(Cp)*, 6 in the cell, or 4.0 a nm² (Cp is cyclopentadienyl, C5H5)", "note": "Its own record lists doubts. ", "rev-vdW-DF2": 0.67, "r²SCAN+rVV10": 0.65, "optB88-vdW": 0.61, "RPBE": 2.3}, {"member": "Co*, 6 in the cell, or 5.4 a nm²", "note": "The saddle's mode hardly changes the reacting Si–H distance, so it's mainly another motion, such as a turn, a slide or an approach to the slab. Its own record lists doubts.", "rev-vdW-DF2": -3.21, "r²SCAN+rVV10": -3.29, "optB88-vdW": -3.01, "RPBE": -1.95}, {"member": "Si*, 18 in the cell, or 16.1 a nm²", "note": "Its own record lists doubts.", "rev-vdW-DF2": 0.08, "r²SCAN+rVV10": 0.02, "optB88-vdW": 0.07, "RPBE": 1.0}]}]}